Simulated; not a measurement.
{"formula": "CdF2", "space_group": "Fm-3m", "property": "the cohesive energy", "method": {"name": "diffusion Monte Carlo on cohesion, starting from the crystal as relaxed in r²SCAN", "program": "QMCPACK 4.4.0; Quantum ESPRESSO 7.5", "as_run": ["QMCPACK calculated the energy by diffusion Monte Carlo, with the nodes of LDA's orbitals, for the structure that r²SCAN relaxed, and moved no atom."], "by_quantity": ["cohesive energy: diffusion Monte Carlo"], "in_general": "Fixed-node diffusion Monte Carlo on LDA's orbitals with ccECP pseudopotentials, extrapolated from two supercells and two time steps, without vibrations or spin–orbit coupling. In our tests this set-up missed twelve simple crystals' measurements without zero-point energy (Goldzak et al., 2022) by 0.05 eV per atom on average and 0.12 at most. r²SCAN's average was 0.06. This set-up missed some compounds of Ti or later groups' metals by up to 0.8. Quantum ESPRESSO gives the crystal's orbitals and size corrections, and QMCPACK its energy. The free atoms are QMCPACK's on PySCF's orbitals, or PySCF's alone for H, Li, Be, Na and Mg. Our own scripts extrapolate the energies.", "caveats": ["The error is that of the walks' statistics and of the extrapolation from two supercells to an endless crystal, with an allowance for the fixed nodes and the pseudopotentials. That allowance, 0.06 eV per atom, mostly cancels between two forms of one formula. But a run scatters by about 0.02, or about its statistical error where that is larger, and such scatter doesn't cancel."]}, "notes": ["QMCPACK calculated the energy by diffusion Monte Carlo, with the nodes of LDA's orbitals, for the structure that r²SCAN relaxed, and moved no atom.", "The error is that of the walks' statistics and of the extrapolation from two supercells to an endless crystal, with an allowance for the fixed nodes and the pseudopotentials. That allowance, 0.06 eV per atom, mostly cancels between two forms of one formula. But a run scatters by about 0.02, or about its statistical error where that is larger, and such scatter doesn't cancel. The statistical error is a chosen aim, which longer walks would lower."], "structure": {"cell": {"a": 5.388}, "sites": [["Cd", "4a", 0, 0, 0], ["F", "8c", 0.25, 0.25, 0.25]], "relaxed_in": "r²SCAN", "starting_structure": "a measured one from the Crystallography Open Database"}, "values": {"cohesive_energy_by_diffusion_Monte_Carlo_in_eV_per_atom": 3.39, "correction_by_diffusion_Monte_Carlo_to_the_cohesive_energy_in_eV_per_atom": -0.05}, "notes_on_the_results": {"notes": ["Cohesive energy by diffusion Monte Carlo: 3.39 ± 0.09 eV per atom, from free atoms with the same pseudopotentials, without zero-point motion.", "r²SCAN itself gives 3.44 eV per atom, so the correction by diffusion Monte Carlo is −0.05 ± 0.09.", "The walks were in supercells of 12 and 36 atoms at a time step of 0.025 Ha⁻¹, and in the smaller at 0.05 too. Their cohesive energies were first corrected in LDA, by −0.009 and +0.000 eV per atom for their k-points, and by −0.686 and −0.229 for their size, after Kwee, Zhang and Krakauer (2008). The extrapolation to an endless crystal then changes the larger's by +0.052, and that to no time step by −0.120. The walks' statistics alone give an error of 0.036."], "on_the_method": {"uncertainty_of_the_calculation": {"cohesive energy": "0.09 eV per atom"}}}, "run_times": {"this_calculation": ["Quantum ESPRESSO, LDA ground states without and with the KZK finite-size correction (3 atoms, 288 k-points, 480 Ry cutoff): 3.5 min on 16 vCPUs (AMD EPYC)."]}}